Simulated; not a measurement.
{"formula": "Ag2HgSiTe3Se", "space_group": "Cm", "property": "large polarons", "method": {"name": "r²SCAN+rVV10, by Fröhlich's model and Feynman's solution of it, from the band masses, the Born charges and the vibrations at Γ, with the response to a field in r²SCAN", "program": "dft", "known_error": "In our tests on six simple semiconductors and halides, the electrons' coupling lay within 20% of the value that follows from measurements in five (listed by Devreese, arXiv:cond-mat/0004497) and was half of it in CuCl (whose measured phonon we took from memory), and holes, edges of d or f bands and compounds of Pb, Bi or Po weren't tested."}, "notes": ["Spin–orbit coupling is left out. Where an edge is made of the levels of Hg or Te or Se, other than s levels, it can change that carrier's mass severalfold, and the other values change with the mass.", "Masses are in electron masses, at the polar phonons' energy from each band edge, and α is the Fröhlich coupling. The model leaves out short-range forces, which can trap a carrier whatever its α.", "Here k is in the reciprocal vectors of the cell that is given.", "The remaining notes are on the crystal's structure and ground state.", "r²SCAN+rVV10 puts Cu's and Ag's filled d levels too high, so such a compound's gap is typically 0.6 to 1.1 eV too narrow, and can close."], "caution": "Some of these results are doubtful; see the notes after them.", "values": {"electron_frohlich_coupling": null, "electron_polaron_binding_meV": null, "electron_polaron_mass_m_e": null, "hole_frohlich_coupling": null, "hole_polaron_binding_meV": null, "hole_polaron_mass_m_e": null, "mean_longitudinal_polar_phonon_meV": null}, "structure": {"cell": {"a": 8.889, "b": 8.701, "c": 7.447, "beta": 125.55}, "sites": [["Ag", "4b", 0, 0.2259, 0], ["Hg", "2a", 0.4059, 0, 0.4877], ["Si", "2a", 0.9628, 0, 0.532], ["Te", "2a", 0.3158, 0, 0.7897], ["Te", "4b", 0.3719, 0.2748, 0.27], ["Se", "2a", 0.8376, 0, 0.7218]], "relaxed_in": "r²SCAN+rVV10", "starting_structure": "a calculated one from the Open Quantum Materials Database"}, "ground_state": {"method": "r²SCAN+rVV10", "program": "dft", "energy_above_hull_meV_per_atom": 45, "magnetic_order": "none"}, "notes_on_the_results": {"notes": ["A polar vibration is so soft that the coupling depends on small errors in the forces. The lowest polar one lies at 17 cm⁻¹, and its kinetic energy is 38% Ag, 32% Hg and 27% Te. Adding (2.5 meV)² to the square of each vibration's energy changes the coupling by more than our limit of 8%.", "ε∞ is 10.43 and ε₀ is 14.4, and 1/ε∞ − 1/ε₀, as a mean over directions, is 0.0262. The longitudinal polar modes that screen most lie between 4 and 41 meV. One mean stands for them only roughly. Of all this, only ε∞ counts as a value.", "Electrons, at Γ: the conductivity mass is 0.12, and α uses ⟨√m⟩² = 0.13. Summed over the polar modes, α is 0.34, and with a mean phonon of 13 meV the length √(ħ/2mω) is 47.3 Å. The polaron is bound by 4.4 meV, and its mass is 0.13. With the band's anisotropy, the coupling is taken to add to the polaron's mass as α = 0.39 would in a round band. By direction and band, the masses run from about 0.069 to 0.27 or more, so one mass stands for them only roughly. None of these numbers for the electrons counts as a value, since they rest on that soft vibration, and since in r²SCAN+rVV10 another valley at the zone-boundary point k = (1, 0, −0.5), or a flat stretch of the band, lies within 0.05 eV of their edge, and the model leaves that out.", "Holes, at Γ: the conductivity mass is 0.21, and α uses ⟨√m⟩² = 0.31. Summed over the polar modes, α is 0.53, and with a mean phonon of 13 meV the length √(ħ/2mω) is 30.6 Å. The polaron is bound by 7.0 meV, and its mass is 0.24. With the band's anisotropy, the coupling is taken to add to the polaron's mass as α = 0.85 would in a round band. By direction and band, the masses run from about 0.079 to 2.0 or more, so one mass stands for them only roughly. None of these numbers for the holes counts as a value, since they rest on that soft vibration.", "The lowest vibration at Γ, at 17 cm⁻¹, is too near zero to tell whether the crystal would distort.", "With so narrow a calculated gap, ε∞ and a light band's mass can be far off, and the polarons' values with them.", "The remaining notes are on the crystal's structure and ground state.", "The crystal's relaxation moved far from the starting structure."]}, "run_times": {"this_property": ["r²SCAN+rVV10 finite-difference Γ-point phonons with their ground state (8 atoms, 180 k-points): 13 s on one H100 GPU.", "r²SCAN DFPT permittivity and Born charges with their ground state (8 atoms, 180 k-points, further k-points of its own for the field's response): 7.1 min on 4 vCPUs (Intel Xeon 6975P-C).", "r²SCAN+rVV10 single point with band energies (8 atoms, 100 k-points, bands at 105 k-points): 17 s on 16 vCPUs (AMD EPYC).", "r²SCAN+rVV10 single point with band energies, 6 runs (8 atoms, 100 k-points): from 23 s (bands at 16 k-points) to 32 s (bands at 21 k-points) on 4 vCPUs (AMD EPYC), summing to 2.6 min.", "Together these used 44 vCPU-minutes and 13 s of an H100."]}}